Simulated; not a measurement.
{"molecule": "P(NEt2)2(OH)", "what": "How bis(diethylamino)(hydroxy)phosphine ionises, takes up an electron and breaks into ions, in the gas", "formula": "C8H21N2OP", "ligands": {"NEt2": "diethylamido", "OH": "hydroxo"}, "about": "Each species is calculated as one molecule in vacuum, in its lowest form found. Molecules are chosen to fill series, and some have never been made.", "series": ["The ions of P(OH)X2, in the gas", "Ions by the loss of X from P(OH)X2, in the gas", "Ions by the loss of OH from P(OH)X2, in the gas"], "method": {"program": "PySCF 2.15.1, with density fitting. Our own code converges most of its orbitals, by direct minimisation, moves the atoms, and does some of its sums in a faster order.", "structures": "Relaxed in ωB97X-D3(BJ) and def2-TZVP (def2-SVP on C and H past 12 atoms), with core potentials beyond Kr, and with diffuse s and p functions for an anion. Differences of its forces gave the harmonic vibrations. Hirshfeld's charges and spins rest on spherical, spin-restricted Hartree–Fock atoms in their ground configurations, with fractional fillings.", "search": "A neutral's shapes, conformers and spins were searched with the learned potential OrbMol-v2, and then with DFT. Each ion was relaxed in its likely spins, first in def2-SVP, from the neutral's structure, from forms that the potential proposed and, with up to 8 atoms, from stretched and bent ones. It's the lowest form that any start reached, even if its bonds changed. Other isomers weren't searched for, and may lie lower.", "energies": "Differences of single points on those structures, with all electrons and scalar relativity (X2C), in x2c-TZVPPall with diffuse s, p and d functions (on H, x2c-TZVPall with a diffuse s). Each electronic state is the lowest found in ωB97X-D3(BJ), and the other methods start from it. Open shells are unrestricted, and so is a singlet where that was found to lower it. The main method is ωB97M-V, whose VV10 term is added after convergence, and B2GP-PLYP is a double hybrid. Each species has the spin that is lowest in ωB97M-V, unless all three other functionals put another lower. PBE0, and r²SCAN more so, tend to spread a hole or an extra electron too widely, which makes such ions too stable. An anion counts only if it holds its electron, in ωB97M-V and at its own structure, since the energy of one that doesn't depends on the basis.", "shared_terms": "Every method's value includes the same spin–orbit shift, from two-component X2C with Boettger's screening, in a split-valence basis, with 30% exact and 70% non-collinear Slater exchange, whose spin part is scaled where a transition metal's spin would otherwise change. In tests that scaling itself lowered a state by up to 0.14 eV (2% of an ionisation energy), and which states had it isn't recorded. The shift can also miss much of a degenerate level's lowering, which matters most in small radicals of heavy metals. Adiabatic values and thresholds are for 0 K, with the same unscaled zero-point energies. Vertical ones have none. An affinity is positive where the anion lies below the neutral.", "neutrals_whose_search_was_refined_in_PBE0-D3(BJ)_in_dft": ["P(NEt2)2(OH)", "NEt2", "P(NEt2)2", "OH"]}, "checks_against_measurements": ["On 58 measured vertical ionisation energies of main-group molecules (all closed-shell, and mostly halides, hydrides and organics), ωB97M-V is off by a mean of 0.14 eV (1.3%), which passes the limit of 3% that was set beforehand, as do its trends. It had no case like this one, so this counts as unchecked.", "On 34 measured adiabatic ionisation energies of main-group molecules (mostly small hydrides, halides and alkyls, and none of Ga, In, Sn or Zn), ωB97M-V is off by a mean of 0.16 eV (1.6%), which passes the limit of 3% that was set beforehand, as do its trends. It had no case like this one, so this counts as unchecked.", "On 16 measured thresholds of dissociative ionisation (of halomethanes, three hydrides and three carbonyls), ωB97M-V is off by a mean of 0.25 eV (2.1%), which passes the limit of 3% that was set beforehand, as do its trends. It had no case like this one, so this counts as unchecked.", "Vertical affinities and the other thresholds have no check of their own."], "check_of_the_search": "120 of these molecules, of up to 25 atoms, were drawn at random and calculated again from other starts, with twice the search. Of 63 main-group ones, 59 kept their ionisation energies and adiabatic affinity within 0.05 eV (about 0.5% of an ionisation energy), and in 1 a value changed by over 0.2 eV or only one search found the ion. Of 57 with a transition metal, 54 kept their ionisation energies and adiabatic affinity within 0.05 eV (about 0.5% of an ionisation energy), and in none a value changed by over 0.2 eV or only one search found the ion.", "check_in_a_second_code": "Psi4 1.11 repeated ωB97M-V's single points for 56 small molecules drawn at random, from its own first guess and with no search for the electronic state. Of 99 adiabatic ionisation energies and affinities, 88 agree within 0.02 eV (about 0.2% of an ionisation energy, or 1% of an affinity), and 9 differ by over 0.1 eV. In 8 of those Psi4's total energies are the higher, as they would be if it stopped in a higher state. The median difference is 0.3 meV. ", "ionisation": {"vertical_ionisation_energy": {"eV": {"ωB97M-V": 7.34, "PBE0-D3(BJ)": 7.11, "r²SCAN-D4": 6.95, "B2GP-PLYP-D3(BJ)": 7.3}, "agreement": "They agree on its sign, and span 0.39 eV (5% of ωB97M-V's).", "of_which_eV": {"spin–orbit": 0.0}}, "adiabatic_ionisation_energy": {"eV": {"ωB97M-V": 7.04, "PBE0-D3(BJ)": 6.79, "r²SCAN-D4": 6.69, "B2GP-PLYP-D3(BJ)": 6.89}, "agreement": "They agree on its sign, and span 0.35 eV (5% of ωB97M-V's).", "of_which_eV": {"zero-point": 0.03, "spin–orbit": 0.0}}, "the_ion's_relaxation_from_the_neutral's_structure_in_ωB97M-V_eV": -0.32, "the_orbital_that_is_emptied_in_ωB97M-V": {"percent_on": {"N 2p": 53, "P 3p": 17, "C 2p": 9, "P 3s": 8, "H 1s": 5}, "rms_radius_Å": 1.9, "without_that_electron_it_is_a": "doublet"}}, "attachment": {"notes": ["At the neutral's structure, P(NEt2)2(OH)⁻ isn't bound in these calculations, so no vertical affinity is given.", "No form of P(NEt2)2(OH)⁻ was found that holds its electron and lies less than 1 eV above P(NEt2)2(OH), in ωB97X-D3(BJ) and without zero-point energy."]}, "breaking": {"a_threshold_is": "The least energy that an electron has to bring, for two parts at rest in their lowest forms. An ion can appear later than that, since no barrier or rate of breaking is calculated, and attachment happens only at the molecule's resonances, which aren't calculated either. A negative threshold means that the step gives out energy. To break a bond into neutrals or an ion pair, an electron usually has to excite the molecule first, which can take several eV more than the energy given. Only the breaks that are listed were calculated, and another, such as one within a ligand or the loss of H2 or HX, may need less.", "breaks": [{"parts": [{"species": "P(NEt2)(OH)", "name": "(diethylamido)(hydroxo)phosphorus", "spins": {"P(NEt2)(OH)": "doublet", "P(NEt2)(OH)⁺": "singlet", "P(NEt2)(OH)⁻": "singlet"}, "in_ωB97M-V_eV": {"adiabatic ionisation energy": 5.7, "adiabatic electron affinity": 0.57}}, {"species": "NEt2", "name": "diethylaminyl radical", "spins": {"NEt2": "doublet", "NEt2⁺": "singlet", "NEt2⁻": "singlet"}, "in_ωB97M-V_eV": {"adiabatic ionisation energy, to NEt2⁺ (rearranged)": 5.09, "adiabatic electron affinity": 0.66}, "notes": ["NEt2⁺ has 1 stretched or broken C–H bond (1.97 Å) and 1 new N–H contact at a bonding distance (1.02 Å).", "In the search's def2-SVP, the lowest form with the neutral's bonds is a triplet 3.6 eV higher, which may not be a minimum."]}], "thresholds": [{"bond dissociation energy at 0 K": "P(NEt2)2(OH) → P(NEt2)(OH) + NEt2", "eV": {"ωB97M-V": 3.06, "PBE0-D3(BJ)": 2.85, "r²SCAN-D4": 2.69, "B2GP-PLYP-D3(BJ)": 3.0}, "agreement": "They agree on its sign, and span 0.37 eV (12% of ωB97M-V's).", "of_which_eV": {"zero-point": -0.19, "spin–orbit": 0.0}}, {"dissociative ionisation": "e⁻ + P(NEt2)2(OH) → P(NEt2)(OH)⁺ + NEt2 + 2 e⁻", "eV": {"ωB97M-V": 8.76, "PBE0-D3(BJ)": 8.72, "r²SCAN-D4": 8.53, "B2GP-PLYP-D3(BJ)": 8.71}, "agreement": "They agree on its sign, and span 0.23 eV (3% of ωB97M-V's).", "of_which_eV": {"zero-point": -0.13, "spin–orbit": 0.0}, "dissociation_energy_of_P(NEt2)2(OH)⁺_into_these_in_ωB97M-V_eV": 1.71}, {"dissociative ionisation": "e⁻ + P(NEt2)2(OH) → P(NEt2)(OH) + NEt2⁺ (rearranged) + 2 e⁻", "eV": {"ωB97M-V": 8.15, "PBE0-D3(BJ)": 8.02, "r²SCAN-D4": 7.96, "B2GP-PLYP-D3(BJ)": 8.06}, "agreement": "They agree on its sign, and span 0.19 eV (2% of ωB97M-V's).", "of_which_eV": {"zero-point": -0.07, "spin–orbit": 0.0}, "dissociation_energy_of_P(NEt2)2(OH)⁺_into_these_in_ωB97M-V_eV": 1.11}, {"dissociative attachment": "e⁻ + P(NEt2)2(OH) → P(NEt2)(OH)⁻ + NEt2", "eV": {"ωB97M-V": 2.49, "PBE0-D3(BJ)": 2.41, "r²SCAN-D4": 2.26, "B2GP-PLYP-D3(BJ)": 2.53}, "agreement": "They agree on its sign, and span 0.27 eV (11% of ωB97M-V's).", "of_which_eV": {"zero-point": -0.24, "spin–orbit": 0.0}}, {"dissociative attachment": "e⁻ + P(NEt2)2(OH) → P(NEt2)(OH) + NEt2⁻", "eV": {"ωB97M-V": 2.4, "PBE0-D3(BJ)": 2.27, "r²SCAN-D4": 2.1, "B2GP-PLYP-D3(BJ)": 2.33}, "agreement": "They agree on its sign, and span 0.30 eV (12% of ωB97M-V's).", "of_which_eV": {"zero-point": -0.27, "spin–orbit": 0.0}}, {"ion pair": "e⁻ + P(NEt2)2(OH) → P(NEt2)(OH)⁻ + NEt2⁺ (rearranged) + e⁻", "eV": {"ωB97M-V": 7.58, "PBE0-D3(BJ)": 7.58, "r²SCAN-D4": 7.52, "B2GP-PLYP-D3(BJ)": 7.6}, "agreement": "They agree on its sign, and span 0.08 eV (1% of ωB97M-V's).", "of_which_eV": {"zero-point": -0.11, "spin–orbit": 0.0}}]}, {"parts": [{"species": "P(NEt2)2", "name": "bis(diethylamido)phosphorus", "spins": {"P(NEt2)2": "doublet", "P(NEt2)2⁺": "singlet", "P(NEt2)2⁻": "singlet"}, "in_ωB97M-V_eV": {"adiabatic ionisation energy": 5.21, "adiabatic electron affinity": 0.6}}, {"species": "OH", "name": "hydroxyl radical", "spins": {"OH": "doublet", "OH⁺": "triplet", "OH⁻": "singlet"}, "in_ωB97M-V_eV": {"adiabatic ionisation energy": 12.98, "adiabatic electron affinity": 1.7}}], "thresholds": [{"bond dissociation energy at 0 K": "P(NEt2)2(OH) → P(NEt2)2 + OH", "eV": {"ωB97M-V": 4.17, "PBE0-D3(BJ)": 3.96, "r²SCAN-D4": 3.93, "B2GP-PLYP-D3(BJ)": 4.06}, "agreement": "They agree on its sign, and span 0.24 eV (6% of ωB97M-V's).", "of_which_eV": {"zero-point": -0.21, "spin–orbit": 0.0}}, {"dissociative ionisation": "e⁻ + P(NEt2)2(OH) → P(NEt2)2⁺ + OH + 2 e⁻", "eV": {"ωB97M-V": 9.38, "PBE0-D3(BJ)": 9.28, "r²SCAN-D4": 9.23, "B2GP-PLYP-D3(BJ)": 9.22}, "agreement": "They agree on its sign, and span 0.16 eV (2% of ωB97M-V's).", "of_which_eV": {"zero-point": -0.11, "spin–orbit": 0.0}, "dissociation_energy_of_P(NEt2)2(OH)⁺_into_these_in_ωB97M-V_eV": 2.33}, {"dissociative ionisation": "e⁻ + P(NEt2)2(OH) → P(NEt2)2 + OH⁺ + 2 e⁻", "eV": {"ωB97M-V": 17.14, "PBE0-D3(BJ)": 16.92, "r²SCAN-D4": 16.92, "B2GP-PLYP-D3(BJ)": 16.99}, "agreement": "They agree on its sign, and span 0.22 eV (1% of ωB97M-V's).", "of_which_eV": {"zero-point": -0.25, "spin–orbit": 0.0}, "dissociation_energy_of_P(NEt2)2(OH)⁺_into_these_in_ωB97M-V_eV": 10.1}, {"dissociative attachment": "e⁻ + P(NEt2)2(OH) → P(NEt2)2⁻ + OH", "eV": {"ωB97M-V": 3.57, "PBE0-D3(BJ)": 3.48, "r²SCAN-D4": 3.45, "B2GP-PLYP-D3(BJ)": 3.56}, "agreement": "They agree on its sign, and span 0.12 eV (3% of ωB97M-V's).", "of_which_eV": {"zero-point": -0.29, "spin–orbit": 0.0}}, {"dissociative attachment": "e⁻ + P(NEt2)2(OH) → P(NEt2)2 + OH⁻", "eV": {"ωB97M-V": 2.46, "PBE0-D3(BJ)": 2.39, "r²SCAN-D4": 2.31, "B2GP-PLYP-D3(BJ)": 2.32}, "agreement": "They agree on its sign, and span 0.15 eV (6% of ωB97M-V's).", "of_which_eV": {"zero-point": -0.2, "spin–orbit": 0.0}}, {"ion pair": "e⁻ + P(NEt2)2(OH) → P(NEt2)2⁺ + OH⁻ + e⁻", "eV": {"ωB97M-V": 7.67, "PBE0-D3(BJ)": 7.7, "r²SCAN-D4": 7.62, "B2GP-PLYP-D3(BJ)": 7.49}, "agreement": "They agree on its sign, and span 0.21 eV (3% of ωB97M-V's).", "of_which_eV": {"zero-point": -0.11, "spin–orbit": 0.0}}]}], "notes": ["In ωB97M-V the lowest dissociative ionisation here is e⁻ + P(NEt2)2(OH) → P(NEt2)(OH) + NEt2⁺ (rearranged) + 2 e⁻, at 8.15 eV. It's the lowest in the other methods too.", "Of the thresholds given, the lowest whose ion keeps its own bonds is e⁻ + P(NEt2)2(OH) → P(NEt2)(OH)⁺ + NEt2 + 2 e⁻, at 8.76 eV.", "In ωB97M-V the lowest dissociative attachment here is e⁻ + P(NEt2)2(OH) → P(NEt2)(OH) + NEt2⁻, at 2.40 eV. It's the lowest in the other methods too."]}, "structures": [{"species": "P(NEt2)2(OH)", "spin": "singlet", "in_ωB97X-D3(BJ)": {"parts": [{"part": "P", "count": 1, "Hirshfeld_charge_e": 0.21}, {"part": "NEt2", "count": 1, "distances_Å": {"P–N": 1.709}, "Hirshfeld_charge_e": -0.07}, {"part": "NEt2", "count": 1, "distances_Å": {"P–N": 1.672}, "Hirshfeld_charge_e": -0.04}, {"part": "OH", "count": 1, "distances_Å": {"P–O": 1.665}, "Hirshfeld_charge_e": -0.1}], "angles_degrees": {"N–P–N": [100], "N–P–O": [94, 105]}, "zero_point_energy_eV": 8.088, "atoms_Å": "P 0.000 0.000 0.000; C 3.453 -1.534 -0.344; C 2.182 -1.170 -1.105; N 0.982 -1.368 -0.292; C 0.325 -2.660 -0.465; C -0.531 -2.782 -1.728; H 3.557 -0.886 0.539; H 4.347 -1.415 -0.978; H 3.417 -2.580 0.002; H 2.109 -1.766 -2.033; H 2.239 -0.118 -1.426; H -0.298 -2.859 0.419; H 1.110 -3.435 -0.467; H -1.358 -2.054 -1.711; H 0.062 -2.589 -2.636; H -0.964 -3.792 -1.813; C -3.142 -1.588 1.269; C -2.312 -0.309 1.361; N -0.876 -0.545 1.315; C -0.235 -1.119 2.494; C -0.161 -0.156 3.678; H -2.921 -2.278 2.099; H -2.936 -2.117 0.325; H -4.218 -1.357 1.308; H -2.576 0.244 2.280; H -2.564 0.353 0.517; H -0.761 -2.045 2.789; H 0.782 -1.417 2.197; H -1.160 0.156 4.019; H 0.407 0.743 3.398; H 0.345 -0.636 4.531; O 1.240 0.892 0.661; H 1.066 1.828 0.505"}}, {"species": "P(NEt2)2(OH)⁺", "spin": "doublet", "⟨S²⟩_in_ωB97M-V": 0.76, "starts_relaxed": {"by the learned potential": 38, "by DFT": 3}, "in_ωB97X-D3(BJ)": {"parts": [{"part": "P", "count": 1, "Hirshfeld_charge_e": 0.45, "Hirshfeld_spin": 0.47}, {"part": "NEt2", "count": 1, "distances_Å": {"P–N": 1.637}, "Hirshfeld_charge_e": 0.31, "Hirshfeld_spin": 0.34}, {"part": "NEt2", "count": 1, "distances_Å": {"P–N": 1.614}, "Hirshfeld_charge_e": 0.21, "Hirshfeld_spin": 0.11}, {"part": "OH", "count": 1, "distances_Å": {"P–O": 1.601}, "Hirshfeld_charge_e": 0.02, "Hirshfeld_spin": 0.09}], "angles_degrees": {"N–P–N": [111], "N–P–O": [101, 113]}, "zero_point_energy_eV": 8.116, "atoms_Å": "P 0.000 0.000 0.000; C 2.615 -2.174 -1.396; C 1.408 -1.372 -1.865; N 0.346 -1.366 -0.834; C -0.625 -2.474 -0.871; C -1.773 -2.231 -1.844; H 3.060 -1.720 -0.498; H 3.377 -2.192 -2.189; H 2.344 -3.216 -1.166; H 0.976 -1.791 -2.786; H 1.694 -0.334 -2.083; H -1.002 -2.633 0.148; H -0.053 -3.371 -1.152; H -2.376 -1.363 -1.532; H -1.406 -2.046 -2.865; H -2.431 -3.112 -1.876; C -3.234 -0.912 1.768; C -2.215 0.186 1.499; N -0.840 -0.333 1.338; C -0.205 -1.061 2.460; C -0.066 -0.217 3.718; H -3.047 -1.422 2.725; H -3.235 -1.666 0.966; H -4.241 -0.473 1.824; H -2.224 0.931 2.309; H -2.471 0.725 0.573; H -0.799 -1.968 2.658; H 0.784 -1.399 2.114; H -1.044 0.076 4.127; H 0.518 0.695 3.521; H 0.455 -0.796 4.495; O 1.472 0.546 0.312; H 1.510 1.491 0.524"}}], "run_times": ["ωB97X-D3(BJ) relaxations of a neutral species, with its vibrations, and its single points in four functionals and with spin–orbit coupling, and its ions at that structure, its Hartree–Fock orbitals and its dipole in small fields, in PySCF, 2 runs (31 to 33 atoms): 1,794 to 2,180 s each on 16 vCPUs (Intel Xeon).", "search over the ions' shapes, conformers and spins, with the learned potential OrbMol-v2, 4 runs (15 to 33 atoms): 89 to 264 s each on 4 vCPUs (AMD EPYC).", "ωB97X-D3(BJ) relaxations of a cation, with its vibrations, and its single points in four functionals and with spin–orbit coupling, in PySCF, 2 runs (31 to 33 atoms): 1,665 to 3,516 s each on 16 vCPUs (AMD EPYC).", "ωB97X-D3(BJ) relaxations of an anion, in PySCF (33 atoms): 613 s on 16 vCPUs (Intel Xeon).", "search over shapes, conformers and spins, with the learned potential OrbMol-v2 (18 atoms): 49 s on 4 vCPUs (AMD EPYC).", "ωB97X-D3(BJ) relaxations of a neutral species, with its vibrations, and its single points in four functionals and with spin–orbit coupling, and its ions at that structure, its Hartree–Fock orbitals and its dipole in small fields, in PySCF (18 atoms): 993 s on 8 vCPUs (AMD EPYC).", "ωB97X-D3(BJ) relaxations of a cation, with its vibrations, and its single points in four functionals and with spin–orbit coupling, in PySCF (18 atoms): 492 s on 8 vCPUs (AMD EPYC).", "ωB97X-D3(BJ) relaxations of an anion, with its vibrations, and its single points in four functionals and with spin–orbit coupling, in PySCF (18 atoms): 646 s on 8 vCPUs (AMD EPYC).", "ωB97X-D3(BJ) relaxations of a neutral species, with its vibrations, and its single points in four functionals and with spin–orbit coupling, and its ions at that structure, its Hartree–Fock orbitals and its dipole in small fields, in PySCF, 2 runs (2 to 15 atoms): 21 to 705 s each on 4 vCPUs (AMD EPYC).", "ωB97X-D3(BJ) relaxations of a cation, with its vibrations, and its single points in four functionals and with spin–orbit coupling, in PySCF, 2 runs (2 to 15 atoms): 16 to 371 s each on 4 vCPUs (AMD EPYC).", "ωB97X-D3(BJ) relaxations of an anion, with its vibrations, and its single points in four functionals and with spin–orbit coupling, in PySCF, 2 runs (2 to 15 atoms): 16 to 432 s each on 4 vCPUs (AMD EPYC).", "ωB97X-D3(BJ) relaxations of an anion, with its vibrations, and its single points in four functionals and with spin–orbit coupling, in PySCF (31 atoms): 1,744 s on 16 vCPUs (AMD EPYC)."]}